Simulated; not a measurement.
{"fragment": "SiCl2", "formula": "SiCl2", "face": "PtSi(011)", "about": "Part of a network of reactions for the thermal atomic layer deposition of PtSi on itself. The slab was cut from the crystal at rev-vdW-DF2's lattice (a = 5.657, b = 3.626, c = 5.967 Å), and is 8.2 Å thick, with its lowest 50% of atoms held and Si outermost. In rev-vdW-DF2 it had the lowest surface energy of 37 endings of 9 low-index faces that aren't polar, each in its smallest cell, at chemical potentials midway between those of the film's equilibria with its two neighbouring solids. In rev-vdW-DF2's tests of this slab with Cl, CO and an adatom, a finer k-mesh than the energies' moved an energy of adsorption by up to 0.02 eV (1.4%), and more held layers by 0.11 eV (9.7%), where the percentages are of those energies' mean size.", "method": "Plane-wave PAW DFT. rev-vdW-DF2 made the structures and vibrations, from starts that learned potentials proposed, and r²SCAN+rVV10, optB88-vdW and RPBE are single points on those structures. optB88-vdW is close kin to rev-vdW-DF2, so their agreement shows little, and RPBE has no dispersion, so it binds large fragments too weakly. A star marks what is adsorbed. Each fragment is alone in its cell on a clean face, where a film that grows is crowded and rough. Energies are electronic, with no zero-point energy unless they say so. The slab is Pt48Si48, with its lowest 48 atoms held, in a cell of 1.58 nm² by 25 Å, with a dipole correction. Its k-mesh is 2×2 shifted for structures and 2×2 shifted for energies, which are extrapolated from a Gaussian smearing of 0.2 eV. Each energy had a search for lower electronic states. rev-vdW-DF2's also tested for a magnet, and the other methods have spin only where it found one. Free molecules and solids were relaxed in rev-vdW-DF2 too, in cells and meshes of their own, and each method has one cutoff for them and the slab. Atoms count as bonded within 1.22 times the sum of their covalent radii plus 0.1 Å, and hollows of different stacking aren't told apart. Wavenumbers are with the slab held still, so by the reduced mass the stretch of a bond to one of its atoms is too low, by up to about half where that atom is much the lighter.", "search": "The learned potential PET-MAD relaxed 112 starts, which were made by docking it at random sites. It then tried 64 changes to the lowest. Another learned potential relaxed 144 more starts. DFT relaxed 5 of the proposed structures.", "known_errors": ["Against 9 binding energies of H, O and small molecules on Ru, Rh and Ir, derived from measurements, the mean absolute error was 0.33 eV (29% of the mean size) in rev-vdW-DF2, 0.49 (43%) in r²SCAN+rVV10, 0.33 (29%) in optB88-vdW and 0.29 (25%) in RPBE. In rev-vdW-DF2, all of them were too strong. RPBE's error is mostly that of NH₃ and two alkanes, which it binds too weakly or not at all. In rev-vdW-DF2, 7 differences between them of over 0.2 eV (0.61 on average) were 25% off, and 100% had the right sign. So rev-vdW-DF2 missed our pass mark (0.2 eV and 25%, with differences under 50% off and 85% right in sign). Trends between faces are barely tested. No measured case had a halogen, a precursor or a large ligand, or was on Mo or a compound.", "A random 75 early fragments were searched again, about three times as hard and from another seed. In rev-vdW-DF2 that found a state over 0.1 eV lower (3% of a mean formation energy) in 6 of them, by at most 0.8 eV. The larger ones among them had had about 50 to 65 starts on PET-MAD, where later ones have 112."], "first_starts_that_became_something_else_on_PET-MAD": {"SiCl* + Cl*": 20, "2 Cl* + Si*": 3}, "adsorption_energy_eV": {"reaction": "SiCl2(g) → SiCl2*", "rev-vdW-DF2": -2.11, "r²SCAN+rVV10": -2.44, "optB88-vdW": -2.11, "RPBE": -1.39, "range": "1.05 eV, 52% of their mean size (0.33 eV without RPBE)", "signs": "agree"}, "formation_energy_eV": {"reaction": "2 HCl(g) + SiH4(g) → SiCl2* + 3 H2(g)", "rev-vdW-DF2": -2.31, "r²SCAN+rVV10": -2.35, "optB88-vdW": -2.36, "RPBE": -1.47, "range": "0.89 eV, 42% of their mean size (0.05 eV without RPBE)", "signs": "agree"}, "desorption": {"about": "Whole, by detailed balance with an ideal gas, assuming that every collision sticks with no barrier, on 15 sites a nm². It may react sooner. The adsorbate's atoms vibrate harmonically on a rigid slab, with imaginary modes and those under 50 cm⁻¹ raised to that, which understates the entropy of what is loosely bound.", "°C": [200, 300, 400], "rev-vdW-DF2_zero_point_change_on_adsorbing_eV": 0.05, "free_energy_of_adsorption_at_10_Pa_eV": {"rev-vdW-DF2": [-0.79, -0.53, -0.28], "r²SCAN+rVV10": [-1.11, -0.85, -0.6], "optB88-vdW": [-0.78, -0.53, -0.27], "RPBE": [-0.07, 0.19, 0.45]}, "log10_rate_constant_per_s": {"rev-vdW-DF2": [-4.5, -0.8, 1.8], "r²SCAN+rVV10": [-7.9, -3.6, -0.6], "optB88-vdW": [-4.5, -0.7, 1.8], "RPBE": [3.2, 5.6, 7.2], "range": [11.1, 9.2, 7.8], "range_without_RPBE": [3.4, 2.9, 2.4]}}, "in_rev-vdW-DF2": {"bonded": "Si to 2 Pt and 1 Si", "bonds_to_the_slab_Å": {"Si2–Si(s)": [2.45], "Si2–Pt(s)": [2.46, 3.0]}, "own_bonds_Å": {"Cl1–Si2": 2.09, "Si2–Cl3": 2.1}, "bader_charge_e": 0.15, "bader_charges_e": {"Cl1": -0.73, "Si2": 1.62, "Cl3": -0.73}, "work_function_eV": {"clean": 5.07, "with_it": 5.31}, "d_band_centre_of_the_bonded_atoms_when_clean_eV": -3.4, "largest_move_of_a_slab_atom_Å": 0.34, "wavenumbers_cm-1": "43 73 79 115 124 214 274 466 489", "poses_and_their_eV_above_it_on_the_structures_mesh": [["Si to 2 Pt and 1 Si", 0.0], ["Si to 2 Si", 0.05], ["Si to 1 Pt and 1 Si", 0.14], ["Si to 2 Pt and 1 Si", 0.22]], "structure_Å": "Cl1 0.00 0.00 2.44; Si2 -0.43 -1.59 1.15; Cl3 -0.64 -3.22 2.46; Pt(s) -0.74 0.15 -1.29; Pt(s) 1.23 -1.92 -0.64; Si(s) -2.54 -1.14 -0.02"}, "run_times": ["a search for a fragment's poses with the learned potential PET-MAD (99 atoms): 360 s on 16 vCPUs (AMD EPYC).", "relaxations with a learned potential, and not DFT (99 atoms): 13 s on one shared H100.", "rev-vdW-DF2 relaxation of a slab, 6 runs (96 to 99 atoms): 43 to 222 s each on 16 vCPUs (AMD EPYC, Intel Xeon).", "rev-vdW-DF2 single point on a slab, with a search for lower electronic states, 4 runs (96 to 99 atoms): 25 to 773 s each on 16 vCPUs (AMD EPYC, Intel Xeon).", "r²SCAN+rVV10 single point on a slab, with a search for lower electronic states, 2 runs (96 to 99 atoms): 137 to 182 s each on 16 vCPUs (AMD EPYC).", "optB88-vdW single point on a slab, with a search for lower electronic states, 2 runs (96 to 99 atoms): 42 to 57 s each on 16 vCPUs (AMD EPYC).", "RPBE single point on a slab, with a search for lower electronic states, 2 runs (96 to 99 atoms): 25 to 56 s each on 16 vCPUs (AMD EPYC, Intel Xeon).", "rev-vdW-DF2 force constants of an adsorbate by finite differences in the DFT code (99 atoms): 576 s on 16 vCPUs (AMD EPYC)."]}